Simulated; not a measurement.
{"formula": "K3In(IO3)6", "space_group": "P-1", "property": "electric field gradients and quadrupole couplings", "method": {"name": "r²SCAN", "program": "dft", "known_error": "In our tests on 74 crystals, 83 quadrupole couplings of various elements lay typically 10% from the measured ones, and within 25% four times in five, though small ones can be far off."}, "notes": ["The gradients are for atoms at rest. Vzz is the tensor's principal value of largest size. A coupling is the size of eQVzz/h, for the isotope's tabulated quadrupole moment Q (Stone, IAEA, INDC(NDS)-0833, 2021). A site's number counts its element's sites in the structure's order.", "Spin–orbit coupling is left out, which can move the gradients at and beside In and I. In our tests it moved some heavy elements' by next to nothing, and Bi's in Bi₂Se₃ by over half.", "The remaining notes are on the crystal's structure and ground state.", "The gap in r²SCAN is typically 20 to 30% too narrow, by our tests."], "caution": "Some of these results are doubtful; see the notes after them.", "values": {"sites": {"K1": {"Vzz_1e21_V_per_m2": 2.03, "asymmetry": 0.92, "isotope": "39K", "quadrupole_coupling_size_MHz": 2.96, "highest_NQR_line_MHz": 1.68}, "K2": {"Vzz_1e21_V_per_m2": -0.36, "asymmetry": 0.99, "isotope": "39K", "quadrupole_coupling_size_MHz": 0.52, "highest_NQR_line_MHz": 0.299}, "In": {"Vzz_1e21_V_per_m2": 4.1, "asymmetry": 0.82, "isotope": "115In", "quadrupole_coupling_size_MHz": 76.5, "highest_NQR_line_MHz": 12.0}, "I1": {"Vzz_1e21_V_per_m2": -55.3, "asymmetry": 0.27, "Vzz_axis": "at 52° to its shortest bond (to O)", "isotope": "127I", "quadrupole_coupling_size_MHz": 920, "highest_NQR_line_MHz": 272}, "I2": {"Vzz_1e21_V_per_m2": -56.1, "asymmetry": 0.25, "Vzz_axis": "at 59° to its shortest bond (to O)", "isotope": "127I", "quadrupole_coupling_size_MHz": 932, "highest_NQR_line_MHz": 276}, "I3": {"Vzz_1e21_V_per_m2": -57.4, "asymmetry": 0.35, "Vzz_axis": "at 54° to its shortest bond (to O)", "isotope": "127I", "quadrupole_coupling_size_MHz": 956, "highest_NQR_line_MHz": 280}, "O1": {"Vzz_1e21_V_per_m2": 14.1, "asymmetry": 0.08, "isotope": "17O", "quadrupole_coupling_size_MHz": 8.72, "highest_NQR_line_MHz": 2.61}, "O2": {"Vzz_1e21_V_per_m2": 14.9, "asymmetry": 0.22, "isotope": "17O", "quadrupole_coupling_size_MHz": 9.2, "highest_NQR_line_MHz": 2.73}, "O3": {"Vzz_1e21_V_per_m2": 13.4, "asymmetry": 0.21, "isotope": "17O", "quadrupole_coupling_size_MHz": 8.3, "highest_NQR_line_MHz": 2.47}, "O4": {"Vzz_1e21_V_per_m2": 13.7, "asymmetry": 0.21, "isotope": "17O", "quadrupole_coupling_size_MHz": 8.48, "highest_NQR_line_MHz": 2.52}, "O5": {"Vzz_1e21_V_per_m2": 14.2, "asymmetry": 0.12, "isotope": "17O", "quadrupole_coupling_size_MHz": 8.79, "highest_NQR_line_MHz": 2.63}, "O6": {"Vzz_1e21_V_per_m2": 13.2, "asymmetry": 0.25, "isotope": "17O", "quadrupole_coupling_size_MHz": 8.18, "highest_NQR_line_MHz": 2.42}, "O7": {"Vzz_1e21_V_per_m2": 13.7, "asymmetry": 0.2, "isotope": "17O", "quadrupole_coupling_size_MHz": 8.47, "highest_NQR_line_MHz": 2.52}, "O8": {"Vzz_1e21_V_per_m2": 15.4, "asymmetry": 0.07, "isotope": "17O", "quadrupole_coupling_size_MHz": 9.52, "highest_NQR_line_MHz": 2.85}, "O9": {"Vzz_1e21_V_per_m2": 15.0, "asymmetry": 0.15, "isotope": "17O", "quadrupole_coupling_size_MHz": 9.31, "highest_NQR_line_MHz": 2.78}}}, "structure": {"cell": {"a": 6.938, "b": 7.066, "c": 10.648, "alpha": 98, "beta": 108.84, "gamma": 102.73}, "sites": [["K", "1a", 0, 0, 0], ["K", "2i", 0.3717, 0.0371, 0.7919], ["In", "1g", 0, 0.5, 0.5], ["I", "2i", 0.1382, 0.5592, 0.8798], ["I", "2i", 0.2171, 0.9673, 0.3977], ["I", "2i", 0.4386, 0.4652, 0.3056], ["O", "2i", 0.0049, 0.8559, 0.2347], ["O", "2i", 0.0555, 0.6159, 0.7097], ["O", "2i", 0.1109, 0.421, 0.0997], ["O", "2i", 0.115, 0.8189, 0.5043], ["O", "2i", 0.298, 0.807, 0.971], ["O", "2i", 0.312, 0.4639, 0.5408], ["O", "2i", 0.3893, 0.1968, 0.2637], ["O", "2i", 0.4133, 0.8473, 0.3765], ["O", "2i", 0.4418, 0.4625, 0.8144]], "relaxed_in": "r²SCAN", "starting_structure": "a measured one from the Crystallography Open Database"}, "ground_state": {"method": "r²SCAN", "program": "dft", "energy_above_hull_meV_per_atom": 0, "magnetic_order": "none"}, "notes_on_the_results": {"notes": ["By Löwdin's projections, I1's p orbital along the axis of Vzz holds 1.13 electrons, and the two across it 0.84 each on average; I2's p orbital along the axis of Vzz holds 1.18 electrons, and the two across it 0.84 each on average; I3's p orbital along the axis of Vzz holds 1.15 electrons, and the two across it 0.84 each on average. These counts move charge from anions to cations, so they compare only between sites with like neighbours, and to about 0.03 electron. In our tests such counts followed large changes of a gradient, but not always those of about 10%.", "Where the asymmetry is near 1, Vzz's sign and axis say little."]}, "run_times": {"this_property": ["r²SCAN single point with electric field gradients (28 atoms, 96 k-points): 25 s on 16 vCPUs (AMD EPYC).", "r²SCAN single point (28 atoms, 96 k-points): 40 s on 16 vCPUs (AMD EPYC).", "Together these used 17 vCPU-minutes."]}}